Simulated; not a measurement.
{"formula": "Hg3Se2Cl2", "space_group": "I2_13", "property": "point defect", "of": {"defect": "F on Se's site"}, "method": {"name": "HSE06 supercell at one k-point, with the atoms held where r²SCAN+rVV10 left them after a search in PBEsol, and corrected for its size", "program": "VASP 6.6.1, with our DFT code for the band gap and the permittivities, and pydefect 0.10.1 for the correction"}, "notes": ["Charges from +1 to −1 were calculated, in a supercell of 56 atoms whose images lie 12.8 Å apart. There, at one mean-value k-point, away from Γ, VASP relaxed twelve defect structures with PBEsol, and then, with r²SCAN+rVV10, the best at each charge that the defect held. A relaxation stops, often at its first step in the second functional, once it is predicted to gain under 4 meV more in the first or 8 meV in the second, and that gain is counted. One that runs out of steps may have up to 50 meV left. The size correction (after Kumagai and Oba) uses a static permittivity of 14.2.", "Only the nearest neighbours are listed, so longer bonds may be left out.", "The remaining notes are on the crystal's structure and ground state.", "The gap in r²SCAN+rVV10 is typically 20 to 30% too narrow, by our tests."], "caution": "Some of these results are doubtful; see the notes after them.", "values": {"host_band_gap_eV": 2.89, "stable_charges": [1, -1], "transition_levels": [{"charges": "+1/-1", "above_valence_band_eV": 2.14, "below_conduction_band_eV": 0.75}]}, "structure": {"cell": {"a": 9.058}, "sites": [["Hg", "12b", 0.3084, 0, 0.25], ["Se", "8a", 0.2768, 0.2768, 0.2768], ["Cl", "8a", 0.0189, 0.0189, 0.0189]], "relaxed_in": "r²SCAN+rVV10", "starting_structure": "a measured one from the Crystallography Open Database"}, "ground_state": {"method": "r²SCAN+rVV10", "program": "our DFT code", "energy_above_hull_meV_per_atom": 0, "magnetic_order": "none"}, "notes_on_the_results": {"notes": ["VASP then ran HSE06 on four of the defect's structures and on the perfect cell, with the atoms held. Those are the states that were stable in r²SCAN or might become so, and the hybrid hasn't tested any other charge. The valence-band top is the perfect cell's highest level, moved by r²SCAN's step from its k-point to the true top, and the gap of 2.9 eV is HSE06's by our DFT code. These values leave out spin–orbit coupling, which narrows the ground state's gap by 0.02 eV.", "As the Fermi level rises through the gap, the defect's charge goes from +1 to −1. (+1/−1) lies 2.14 eV above the valence-band top and 0.75 eV below the conduction-band bottom. It takes more than one electron at once (negative U), and there the charge 0 lies 0.57 eV higher.", "Counting from the valence-band top, the study from r²SCAN+rVV10's energies, in the same gap, has (+1/−1) at 2.00 eV.", "At a charge of +1, it has 3 Hg at 2.34 Å, where Se had 3 Hg at 2.54 Å, and lies 0.8 Å off the site. At a charge of −1, it has 1 Hg at 2.11 Å, where Se had 3 Hg at 2.54 Å (of which 2 Hg are now 3.37 to 3.41 Å away), and lies 1.5 Å off the site.", "HSE06 often makes so wide a gap too narrow, by a few tenths of an eV or, in the widest, by over 2 eV, so levels may lie further from one edge or both than is given, and one just inside the true gap may be missed."], "on_the_method": {"known_error": "Twenty donors' levels were 0.13 eV from measured ones on average, but the eight deeper than 0.1 eV were 0.3 off and the worst 1.2."}}, "run_times": {"this_property": ["Our DFT code, r²SCAN single point, 2 runs (14 atoms): 10 s (3×3×3 k-mesh) and 23 s (5×5×5 k-mesh) on 4 vCPUs (Intel Xeon).", "Our DFT code, r²SCAN single point with band energies, 2 runs (14 atoms, 3×3×3 k-mesh): 20 s (bands at 9 k-points) and 23 s (bands at 22 k-points) on 4 vCPUs (Intel Xeon).", "Our DFT code, HSE06 single point with band energies (14 atoms, 3×3×3 k-mesh, bands at 1 k-point): 30 s on 16 vCPUs (AMD EPYC).", "Our DFT code, r²SCAN single point with band energies (14 atoms, 4×4×4 k-mesh, bands at 4 k-points): 19 s on 4 vCPUs (Intel Xeon).", "Our DFT code, r²SCAN DFPT Γ-point phonons, permittivity and Born charges with their ground state (14 atoms, 4×4×4 k-mesh, further k-points of its own for the field's response): 45 s on 16 vCPUs (AMD EPYC).", "pydefect, finite-size charge corrections, 17 runs: 2 to 3 s each on 4 vCPUs, summing to 39 s.", "Its runs, timed or not, include those on the perfect crystal, and the semilocal search for the defect's structures."]}}